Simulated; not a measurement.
{"material": "amorphous Zn₅₈In₁₈W₁₃Zr₁₁ oxide", "family": "amorphous oxide semiconductors", "design": {"base": "Zn", "second": "W", "second_percent": 13, "third": "In", "third_percent": 18, "fourth": "Zr", "fourth_percent": 11}, "nominal_atomic_percent": {"In": 7.32, "O": 59.35, "W": 5.28, "Zn": 23.58, "Zr": 4.47}, "method": "One cell of this glass, which learned potentials quenched from the melt and DFT then relaxed. One cell's values scatter about the glass's. Springs kept the hot anions from pairing. So fast a quench leaves more disorder than a real glass has, and the composition may really crystallise or unmix. VASP then calculated the cells in r²SCAN+rVV10 at one k-point, without spin. A cell counts as relaxed if no force is over 0.15 eV/Å. A learned potential proposes how the ions follow a strain or a field, and directions in which it slides are pinned. That can leave one cell's modulus a fifth too high. The moduli are Voigt's averages, an upper bound. Neighbours are counted within 1.32 times the cation's usual distance to its three nearest anions, and their means are over the cations. The mean bond length averages each kind of bond's median. The formation energy is from the elements' crystals and molecules, whose runs had their own cutoff and k-meshes, with no correction. The electrons' responses are plain r²SCAN's. ε∞ is from our DFT code, by perturbation theory on a 3×3×3 mesh, with the cells as VASP had relaxed them. The ions' part of κ is VASP's, with Born charges from a finite field at one k-point. The spectrum is VASP's, of independent electrons on a 3×3×3 mesh, with the empty bands raised by HSE06's shift. Tauc's line is fitted where α is 30,000 to 200,000 per cm, and no gap is given where it ends well below the cells' lowest transitions. The index is at 633 nm, from our DFT code's ε∞, with that spectrum's dispersion.", "check_against_measurements": {"summary": "Against measurements on dense films and bulk glasses of oxides and oxynitrides, this method's mean error, and its root-mean-square error in a change, were: density 1% low and 5% (45 cases); Young's modulus 18% low and 21% (29 cases); index 1% high and 3% (34 cases); dielectric constant κ 3% low and 37% (76 cases); Tauc gap 13% low and 23% (31 cases, and 1 with no value). Over amorphous materials of all sorts, they were 1% high and 2% for 50 bond lengths, and 1% high and 13% for 53 coordination numbers. No formation energy or thermal conductivity was compared. Those cases had ε∞ from VASP's finite field at one k-point, so the index and κ with our DFT code's ε∞ haven't been compared with measurements.", "properties": {"density": {"bar": "met", "least_change_taken_as_resolved": "12%"}, "Young's modulus": {"bar": "missed, with an error in a change of 21% (23% among films), against a bar of 11% and 64% for predicting no change", "least_change_taken_as_resolved": "26%"}, "refractive index": {"bar": "missed, with an error in a change of 4.1% among films, against a bar of 3.5% and 19% for predicting no change", "least_change_taken_as_resolved": "7%"}, "dielectric constant κ": {"bar": "missed, with an error in a change of 37% (45% among films), against a bar of 15% and 90% for predicting no change", "least_change_taken_as_resolved": "57%"}, "mean bond length": {"bar": "missed, with an error in a change of 2.7% among films, against a bar of 2% and 22% for predicting no change", "least_change_taken_as_resolved": "4%"}, "mean coordination number": {"bar": "missed, with an error in a change of 13% (15% among films), against a bar of 10% and 69% for predicting no change", "least_change_taken_as_resolved": "17%"}}}, "atoms_in_the_cell": {"In": 8, "O": 61, "W": 5, "Zn": 24, "Zr": 5}, "density_g_per_cm3": 6.259, "youngs_modulus_gpa": 93.683, "mean_coordination": 5.024, "mean_bond_length_angstrom": 2.037, "formation_energy_ev_per_atom": -2.043, "static_dielectric_constant": 16.617, "refractive_index": 2.107, "bulk_modulus_gpa": 84.633, "shear_modulus_gpa": 35.607, "electronic_dielectric_constant": 4.254, "hse06_gap_between_levels_at_gamma_ev": 3.571, "failures": [], "structure_from_the_learned_potential": {"cubic_cell_side_angstrom": 10.928, "positions_angstrom": {"In": [[3.147, 4.122, 6.221], [4.809, 3.026, 2.978], [4.524, 8.593, 6.284], [0.054, 8.568, 10.482], [2.904, 6.024, 3.702], [2.363, 8.378, 1.675], [0.564, 1.925, 7.19], [8.809, 3.079, 9.573]], "O": [[1.35, 4.13, 10.63], [10.889, 0.001, 6.923], [8.201, 8.589, 6.201], [0.292, 2.058, 2.698], [9.571, 5.077, 9.974], [6.162, 7.543, 0.09], [8.092, 1.116, 8.294], [5.353, 1.406, 6.954], [7.73, 0.716, 0.154], [8.442, 5.765, 4.665], [1.548, 5.118, 5.184], [4.871, 7.819, 8.165], [7.254, 3.297, 6.07], [2.858, 9.887, 3.279], [5.996, 1.394, 3.927], [5.544, 1.86, 1.325], [3.275, 10.467, 6.617], [5.312, 9.672, 4.773], [1.856, 1.121, 8.813], [1.281, 7.443, 3.245], [2.426, 5.507, 7.779], [9.671, 9.889, 9.542], [8.012, 5.897, 1.624], [10.882, 2.842, 5.393], [6.161, 6.903, 5.563], [4.211, 2.589, 9.123], [8.916, 0.491, 2.485], [8.463, 7.48, 8.994], [4.196, 10.816, 9.142], [6.592, 4.332, 3.306], [10.153, 1.767, 10.399], [8.933, 3.317, 4.004], [6.836, 3.486, 9.543], [9.57, 8.314, 1.249], [10.25, 5.778, 6.655], [1.712, 9.187, 9.25], [8.358, 3.174, 1.327], [3.58, 9.311, 0.268], [8.617, 0.448, 5.307], [6.115, 9.884, 1.814], [3.206, 1.66, 3.59], [2.655, 2.225, 6.728], [0.921, 10.019, 1.155], [1.995, 4.529, 2.466], [4.091, 7.221, 2.382], [10.229, 5.123, 2.658], [2.967, 7.402, 5.523], [0.247, 6.883, 8.653], [6.747, 9.737, 9.397], [4.559, 4.285, 1.101], [3.671, 6.359, 10.082], [0.635, 8.544, 6.196], [2.323, 1.522, 0.743], [0.203, 10.486, 3.984], [9.946, 3.211, 7.793], [8.108, 5.186, 7.605], [9.475, 8.264, 4.093], [1.164, 6.993, 0.412], [4.231, 4.478, 4.441], [7.043, 7.897, 3.236], [5.016, 4.648, 7.083]], "W": [[8.16, 10.842, 9.57], [7.764, 7.45, 4.82], [3.865, 1.22, 8.008], [8.276, 4.429, 2.596], [9.421, 6.073, 8.5]], "Zn": [[2.78, 3.535, 0.942], [7.697, 7.764, 1.251], [6.566, 7.749, 9.092], [3.407, 8.252, 9.52], [4.382, 5.839, 8.383], [6.034, 4.857, 5.3], [1.534, 9.948, 7.489], [1.703, 8.919, 4.541], [4.078, 0.245, 4.657], [1.07, 2.27, 10.194], [5.148, 8.722, 3.107], [2.442, 10.787, 10.426], [10.345, 7.105, 2.753], [9.859, 1.489, 4.149], [0.641, 3.829, 3.753], [0.598, 5.236, 1.178], [5.479, 3.034, 10.762], [4.817, 6.218, 0.768], [6.963, 1.377, 5.618], [9.85, 1.761, 1.327], [10.08, 9.842, 2.367], [1.797, 5.792, 9.716], [6.267, 3.318, 7.765], [5.457, 9.466, 0.072]], "Zr": [[9.186, 4.031, 5.998], [9.851, 9.836, 5.575], [6.875, 0.695, 2.222], [1.787, 0.661, 2.545], [1.19, 6.615, 6.598]]}}, "structure_relaxed_by_dft": {"cubic_cell_side_angstrom": 10.868, "positions_angstrom": {"In": [[3.123, 4.067, 6.191], [4.758, 3.006, 2.954], [4.52, 8.525, 6.262], [0.033, 8.475, 10.405], [2.87, 5.971, 3.667], [2.336, 8.287, 1.66], [0.56, 1.953, 7.197], [8.769, 3.151, 9.573]], "O": [[1.302, 4.032, 10.535], [10.814, 0.04, 6.907], [8.16, 8.556, 6.199], [0.276, 2.047, 2.666], [9.507, 5.116, 9.995], [6.106, 7.569, 0.034], [8.126, 1.245, 8.217], [5.363, 1.397, 6.968], [7.66, 0.707, 0.159], [8.371, 5.735, 4.597], [1.505, 5.069, 5.145], [4.858, 7.761, 8.138], [7.251, 3.277, 6.021], [2.901, 9.811, 3.252], [5.916, 1.371, 3.92], [5.466, 1.801, 1.306], [3.304, 10.415, 6.684], [5.316, 9.627, 4.772], [1.869, 1.016, 8.791], [1.251, 7.408, 3.245], [2.428, 5.466, 7.716], [9.694, 9.872, 9.454], [7.85, 5.892, 1.607], [10.794, 2.809, 5.386], [6.12, 6.868, 5.573], [4.146, 2.574, 9.101], [8.854, 0.471, 2.485], [8.48, 7.492, 8.933], [4.305, 10.768, 9.216], [6.545, 4.243, 3.299], [10.032, 1.683, 10.304], [8.913, 3.324, 3.943], [6.782, 3.506, 9.514], [9.491, 8.264, 1.215], [10.138, 5.84, 6.571], [1.72, 9.068, 9.208], [8.314, 3.168, 1.245], [3.561, 9.211, 0.285], [8.554, 0.426, 5.27], [6.075, 9.806, 1.724], [3.158, 1.67, 3.621], [2.642, 2.183, 6.731], [0.915, 9.945, 1.148], [1.955, 4.5, 2.421], [4.07, 7.157, 2.377], [10.124, 5.116, 2.595], [2.954, 7.359, 5.477], [0.276, 6.807, 8.599], [6.831, 9.757, 9.235], [4.535, 4.258, 1.114], [3.663, 6.239, 10.038], [0.643, 8.52, 6.188], [2.311, 1.493, 0.759], [0.236, 10.434, 3.967], [9.981, 3.357, 7.813], [8.044, 5.161, 7.582], [9.409, 8.24, 4.065], [1.147, 6.911, 0.402], [4.188, 4.445, 4.417], [6.966, 7.905, 3.236], [5.0, 4.573, 7.037]], "W": [[8.218, 0.016, 9.486], [7.707, 7.431, 4.801], [3.863, 1.162, 8.008], [8.207, 4.416, 2.54], [9.38, 6.043, 8.45]], "Zn": [[2.762, 3.518, 0.9], [7.592, 7.795, 1.243], [6.582, 7.766, 9.017], [3.395, 8.12, 9.502], [4.403, 5.767, 8.343], [5.989, 4.83, 5.265], [1.51, 9.912, 7.496], [1.706, 8.89, 4.527], [4.117, 0.281, 4.646], [1.038, 2.155, 10.163], [5.053, 8.734, 3.062], [2.415, 10.661, 10.413], [10.268, 7.072, 2.723], [9.796, 1.477, 4.13], [0.622, 3.791, 3.716], [0.531, 5.154, 1.113], [5.418, 2.993, 10.694], [4.841, 6.194, 0.767], [6.916, 1.357, 5.6], [9.774, 1.729, 1.313], [10.025, 9.77, 2.357], [1.794, 5.692, 9.639], [6.281, 3.28, 7.725], [5.406, 9.584, 10.781]], "Zr": [[9.144, 4.047, 5.941], [9.794, 9.779, 5.58], [6.819, 0.663, 2.209], [1.777, 0.642, 2.564], [1.182, 6.579, 6.546]]}}, "run_times": ["r²SCAN response to a field in our DFT code, 4 runs (97 to 103 atoms): 29 to 36 s each on one H100."]}